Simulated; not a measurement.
{"formula": "Mg2ZnSeS2", "space_group": "Cmc2_1", "property": "point defect", "of": {"defect": "S on Se's site"}, "method": {"name": "HSE06 supercell at one k-point, with the atoms held where r²SCAN left them after a search in PBEsol, and corrected for its size", "program": "VASP 6.6.1, with our DFT code for the band gap and the permittivities, and pydefect 0.10.1 for the correction", "known_error": "This sort of defect wasn't checked systematically, but donors' levels deeper than 0.1 eV were 0.3 eV from measured ones on average, and anion vacancies' 0.5 eV."}, "notes": ["Charges from +4 to −2 were calculated, in a supercell of 48 atoms whose images lie 9.6 Å apart. There, at one mean-value k-point, away from Γ, VASP relaxed 22 defect structures with PBEsol, and then, with r²SCAN, the best at each charge that the defect held. A relaxation stops, often at its first step in the second functional, once it is predicted to gain under 4 meV more in the first or 8 meV in the second, and that gain is counted. One that runs out of steps may have up to 50 meV left. The size correction (after Kumagai and Oba) uses a static permittivity of 7.0 to 7.6 by axis.", "An electron that might trap itself beside it wasn't sought. Only the nearest neighbours are listed, so longer bonds may be left out.", "The remaining notes are on the crystal's structure and ground state.", "The gap in r²SCAN is typically 20 to 30% too narrow, by our tests."], "caution": "Some of these results are doubtful; see the notes after them.", "structure": {"cell": {"a": 11.991, "b": 6.971, "c": 6.532}, "sites": [["Mg", "8b", 0.1706, 0.1625, 0], ["Zn", "4a", 0, 0.3251, 0.4845], ["Se", "4a", 0, 0.3421, 0.8607], ["S", "8b", 0.163, 0.1692, 0.3759]], "relaxed_in": "r²SCAN", "starting_structure": "a calculated one from the Alexandria database"}, "values": {"host_band_gap_eV": 3.81, "stable_charges": [0], "further_charges_may_be_stable": true, "transition_levels": []}, "ground_state": {"method": "r²SCAN", "program": "our DFT code", "energy_above_hull_meV_per_atom": 36, "magnetic_order": "none"}, "notes_on_the_results": {"notes": ["VASP then ran HSE06 on two of the defect's structures and on the perfect cell, with the atoms held. Those are the states that were stable in r²SCAN or might become so, and the hybrid hasn't tested any other charge. The valence-band top is the perfect cell's highest level, moved by r²SCAN's step from its k-point to the true top, and the gap of 3.8 eV is HSE06's by our DFT code.", "The study in r²SCAN has these doubts. A hole traps itself beside it by 0.23 eV, and in the perfect crystal by 0.20 eV, so the defect hardly binds it, and the energy and levels at a charge of +1 aren't counted. The hybrid ran only on its structures, so a level beside a charge of +1 isn't settled here either.", "The defect is neutral at every Fermi level, with no level found in the gap. No positive state was found to be stable in the gap (though the crossing (+1/0) lies only 0.22 eV inside the valence band). No negative state was found to be stable in the gap.", "Counting from the valence-band top, the study from r²SCAN's energies, in the same gap, has (+1/0) at 0.23 eV. That study's energy at a charge of +1 isn't plain r²SCAN's, whose self-interaction tends to spread a carrier. The trapped hole's energy is taken from its orbital, as calculated in the same structure without that carrier. Not all of that study's levels are settled.", "At a charge of 0, it has 2 Zn at 2.37 Å and 2 Mg at 2.47 Å, where Se had 2 Zn at 2.46 Å and 2 Mg at 2.57 Å.", "HSE06 often makes so wide a gap too narrow, by a few tenths of an eV or, in the widest, by over 2 eV, so levels may lie further from one edge or both than is given, and one just inside the true gap may be missed."]}, "run_times": {"this_property": ["Our DFT code, r²SCAN single point (12 atoms, 36 k-points): 14 s on 4 vCPUs (Intel Xeon Platinum 8259CL).", "Our DFT code, HSE06 single point (12 atoms, 3×3×3 k-mesh): 29 s on 16 vCPUs (AMD EPYC).", "Our DFT code, r²SCAN single point with band energies (12 atoms, 105 k-points, bands at 4 k-points): 11 s on 4 vCPUs (Intel Xeon 6975P-C).", "Our DFT code, r²SCAN DFPT Γ-point phonons, permittivity and Born charges with their ground state (12 atoms, 36 k-points, further k-points of its own for the field's response): 39 s on 16 vCPUs (AMD EPYC).", "pydefect, finite-size charge corrections, 27 runs: 1 to 4 s each on 4 vCPUs, summing to 62 s.", "Its runs, timed or not, include those on the perfect crystal, and the semilocal search for the defect's structures."]}}